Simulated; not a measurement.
{"formula": "SiO2", "space_group": "Cmc2_1", "property": "refractive index and optical absorption", "method": {"name": "r²SCAN by independent particles, moved to HSE06's gap, without excitons, local fields, phonons or spin–orbit coupling", "program": "dft", "known_error": "In our tests on 54 crystals with direct gaps over 1.2 eV, it missed the refractive index measured below the gap by 3% on average, while Abbe numbers were about a quarter too high, and absorption near the edge was often only half the measured."}, "notes": ["The onsets share the error of HSE06's gap. In our tests on 19 crystals other than halides to which it gave over 6 eV, HSE06 missed the measured gap, mostly an edge of absorption, by 0.65 eV on average, and was usually too narrow.", "The remaining notes are on the crystal's structure and ground state.", "The gap in r²SCAN is typically 20 to 30% too narrow, by our tests."], "caution": "The crystal's structure or ground state is in some doubt; see the notes after the results.", "values": {"refractive_index_at_long_wavelengths": 1.4, "electronic_permittivity": 1.97, "refractive_index_at_589_nm": 1.41, "birefringence_at_long_wavelengths": 0.002, "birefringence_at_589_nm": 0.002, "abbe_number": 88, "onset_of_direct_absorption_at_1_per_μm_eV": 9.19, "onset_above_band_gap_eV": 1.61, "onset_of_direct_absorption_at_10_per_μm_eV": 9.52, "direct_absorption_at_589_nm_per_μm": 0, "efficiency_of_an_ideal_solar_cell_0.5_μm_thick_by_direct_absorption_percent": 0.0}, "measured": ["Measured on SiO2 (α-quartz, P3121): electronic permittivity 2.4.", "Measured on SiO2 (amorphous): electronic permittivity 2.25.", "Measured on SiO2 (amorphous, fused silica glass): refractive index 1.458 (at 589 nm).", "Measured on SiO2 (amorphous, fused quartz): refractive index 1.46 (visible).", "Measured on SiO2 (amorphous, fused quartz): refractive index 1.47 (approximate).", "Measured on SiO2 (phase not stated): size of the birefringence 0.009.", "Measured on SiO2 (quartz, P3121): size of the birefringence 0.0091 (single crystal, at 600 nm).", "Measured on SiO2 (quartz, P3121): size of the birefringence 0.009 (amethyst quartz)."], "structure": {"cell": {"a": 14.031, "b": 17.374, "c": 5.054}, "sites": [["Si", "4a", 0, 0.1218, 0], ["Si", "4a", 0, 0.2262, 0.5], ["Si", "8b", 0.2043, 0.0487, 0.0664], ["Si", "8b", 0.2061, 0.2887, 0.5673], ["O", "4a", 0, 0.1535, 0.6996], ["O", "4a", 0, 0.1945, 0.1996], ["O", "8b", 0.0925, 0.279, 0.5477], ["O", "8b", 0.0924, 0.0692, 0.0478], ["O", "8b", 0.2288, 0.0193, 0.3607], ["O", "8b", 0.2322, 0.3767, 0.4992], ["O", "8b", 0.2414, 0.2688, 0.8633]], "relaxed_in": "r²SCAN", "starting_structure": "a calculated one from the Materials Project"}, "ground_state": {"method": "r²SCAN", "program": "dft", "energy_above_hull_meV_per_atom": 13, "magnetic_order": "none"}, "notes_on_the_results": {"notes": ["Every transition is moved up by 1.10 eV, which makes the least direct gap 7.58 eV, as in HSE06. That is also its band gap, to within 0.02 eV.", "The transition across r²SCAN's least direct gap, at Γ, is forbidden or nearly so: its Kane energy 2|p|²/m is under 0.01 eV. The first transition at that point whose mean Kane energy is 1 eV or more lies 1.71 eV higher.", "Direct absorption that is under 1 per μm, but can still matter in a thick piece, begins at the least direct gap of 7.58 eV.", "The polarisations' onsets lie close together: their spread, from where one reaches 1 per μm to where all do, is 0.06 eV.", "Up to 15 eV, the mean ε₂, smoothed, has peaks of 2.3 at 11.9 eV and 1.9 at 13.8 eV.", "The remaining notes are on the crystal's structure and ground state.", "The crystal lies 13 meV per atom above another structure of this formula, a measured one (COD 9005017) in space group P3_221."]}, "run_times": {"this_property": ["HSE06 single point with band energies (36 atoms, 12 k-points, bands at 4 k-points): 57 s on 16 vCPUs (AMD EPYC).", "r²SCAN single point with independent-particle optics, 2 runs (36 atoms, 40 k-points): 25 s (1 k-point for the optics, 82 empty bands) and 5.4 min (133 empty bands) on 16 vCPUs (AMD EPYC).", "Together these used 1.8 vCPU-hours."]}}